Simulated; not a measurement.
{"formula": "In2SiS3", "space_group": "P-1", "property": "band gap", "method": {"name": "HSE06, without phonons or spin–orbit coupling, but for the values that name the coupling", "program": "dft", "known_error": "In our tests on 150 semiconductors to which it gave 1 to 4 eV, HSE06 missed the measured gap by 0.3 eV on average, and was up to about 1 eV too narrow in ionic ones."}, "notes": ["HSE06's band edges were sought on its k-mesh, at points where the ground state's bands lie at or near their edges, and where its own levels pointed to a narrower gap. So a place that symmetry doesn't fix is usually taken from those bands, and is only rough.", "Coordinates of k are in the reciprocal axes of the conventional cell."], "caution": "The crystal's structure or ground state is in some doubt; see the notes after the results.", "values": {"band_gap_eV": 1.8, "gap_type": "indirect", "valence_top_at": "near k = (0.42, 0.38, −0.2)", "conduction_bottom_at": "near k = (−0.17, 0.4, 0.2)", "least_direct_gap_eV": 2.08, "least_direct_gap_at": "near k = (0.25, 0.5, −0.27)", "band_gap_with_spin_orbit_eV": 1.78}, "structure": {"cell": {"a": 6.272, "b": 6.607, "c": 8.201, "alpha": 113.68, "beta": 93.75, "gamma": 101.52}, "sites": [["In", "2i", -0.0137, 0.1159, 0.3459], ["In", "2i", 0.2857, 0.738, 0.097], ["Si", "2i", 0.4506, 0.5716, 0.6821], ["S", "2i", 0.1219, 0.517, 0.724], ["S", "2i", 0.3246, 0.2708, 0.0784], ["S", "2i", 0.4984, 0.7499, 0.5097]], "relaxed_in": "r²SCAN+rVV10", "starting_structure": "a calculated one from the Alexandria database"}, "ground_state": {"method": "r²SCAN+rVV10", "program": "dft", "energy_above_hull_meV_per_atom": 90, "band_gap_eV": 1.49, "magnetic_order": "none"}, "notes_on_the_results": {"notes": ["The gap with spin–orbit coupling is HSE06's, less the 0.02 eV that the coupling takes from the gap in r²SCAN on this structure.", "The remaining notes are on the crystal's structure and ground state.", "Another structure of this formula, one built by analogy with a form of Tl₂SiS₃, in space group P-1 too but with its atoms arranged differently, lies 6 meV per atom below the crystal."]}, "run_times": {"this_property": ["HSE06 single point with band energies (12 atoms, 60 k-points, bands at 10 k-points): 20 s on 32 vCPUs (AMD EPYC).", "r²SCAN single point (12 atoms, 36 k-points): 9 s on 4 vCPUs (AMD EPYC).", "r²SCAN single point (12 atoms, 144 k-points): 8 s on 16 vCPUs (AMD EPYC).", "r²SCAN single point with band energies, 3 runs (12 atoms, 36 k-points): from 8 s (bands at 45 k-points) to 12 s (bands at 151 k-points) on 16 vCPUs (AMD EPYC), summing to 29 s.", "r²SCAN+SOC single point with band energies (12 atoms, 36 k-points, with a search for the band edges over many further k-points): 34 s on 16 vCPUs (AMD EPYC).", "Together these used 30 vCPU-minutes.", "Of these, the runs added for a study of the band edges with spin–orbit coupling (methods run: r²SCAN, r²SCAN+SOC) used 20 vCPU-minutes.", "A calculation may also rest on runs that weren't added for it."]}}